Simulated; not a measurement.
{"formula": "ScMo", "space_group": "P4/nmm", "property": "relaxed structure and formation energy", "method": {"name": "r²SCAN", "program": "dft", "known_error": "On alloys and other crystals with few anions or none in our tests, it missed measured formation enthalpies by 0.05 eV per atom and volumes by 1.5% on average. Its competing phases and elements may have used any of our builds. Put on one zero, their energies agreed within 0.13 meV per atom in nine of ten, but about one magnetic run in fifty ended in another state."}, "notes": ["A learned potential took the relaxation's first steps, and DFT finished it. No distortion of lower symmetry was looked for, except any that an order of spins or orbitals brings, so the crystal may be unstable against one.", "The hull is built from a list of measured and predicted phases of these elements, in the same method. Most of those were relaxed by a learned potential and then loosely by DFT, which in a few left the potential's cell as it was.", "In our tests the cohesive energies of 22 transition metals missed by 0.4 eV per atom on average, and a compound carries its elements' errors in proportion.", "The states at the Fermi level are averaged over about 0.1 eV.", "The formation energy is relative to hcp Sc (ferromagnetic in r²SCAN, unlike the real metal; the moments lower that metal by about 40 meV per Sc atom) and bcc Mo.", "Our list of phases has no other structure of this formula, so none was compared."], "values": {"formation_energy_eV_per_atom": 0.019, "energy_above_hull_meV_per_atom": 19, "cohesive_energy_eV_per_atom": 4.81, "band_gap_eV": 0.0, "states_at_fermi_level_per_eV_per_atom": 0.68, "unenhanced_sommerfeld_coefficient_mJ_per_K2_per_mol_of_atoms": 1.61, "density_g_per_cm3": 5.99, "volume_Å3_per_atom": 19.55, "magnetic_order": "none", "dimensions_of_bonding": 3, "is_polar": false, "nearest_neighbours_Å": {"Mo–Mo": 2.67, "Sc–Mo": 2.88}, "neighbours": {"Sc": "5 Mo (4 at 2.88 and 1 at 3.16 Å) and 8 Sc (4 at 3.22 and 4 at 3.47 Å)", "Mo": "8 Mo (4 at 2.67 and 4 at 3.22 Å) and 5 Sc (4 at 2.88 and 1 at 3.16 Å)"}, "lowest_mixture_of_other_formulas": [{"formula": "Mo", "share_of_atoms": 0.5}, {"formula": "Sc", "share_of_atoms": 0.5}], "energy_above_that_mixture_meV_per_atom": 19}, "structure": {"origin_choice": 2, "cell": {"a": 3.218, "c": 7.548}, "sites": [["Sc", "2c", 0.25, 0.25, 0.1739], ["Mo", "2c", 0.25, 0.25, 0.5921]], "relaxed_in": "r²SCAN", "before_relaxation": {"source": "a calculated one from the Alexandria database", "space_group": "P4/nmm", "origin_choice": 2, "cell": {"a": 3.221, "c": 7.541}, "sites": [["Sc", "2c", 0.25, 0.25, 0.1721], ["Mo", "2c", 0.25, 0.25, 0.5935]]}}, "notes_on_the_results": {"notes": ["The relaxed crystal is itself among the listed phases, one from Alexandria.", "No lower state came from starting with parallel or opposed spins."]}, "run_times": {"relaxation_and_ground_state": ["The learned potential PET-MAD, first guess at the structure, which DFT may not use (4 atoms): 14 s on 4 vCPUs (Intel Xeon).", "r²SCAN single point, 17 runs: from 4 s (4 atoms, 384 k-points, spin-polarised, light settings) to 24 s (8 atoms, 192 k-points, spin-polarised, light settings) on 4 vCPUs, summing to 2.6 min.", "r²SCAN relaxation, 2 runs (4 atoms, 6 steps): 10 s (486 k-points) and 30 s (2,700 k-points) on 4 vCPUs (Intel Xeon 6975P-C).", "r²SCAN single point with band energies (4 atoms, 576 k-points, bands at 234 k-points): 11 s on 4 vCPUs (Intel Xeon 6975P-C).", "Together these used 15 vCPU-minutes."]}}